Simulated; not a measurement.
{"step": "cyclo[CCH(O)CHCHCH]* → cyclo[CCHCHCHCH]* + O*", "face": "Cu(111)", "about": "Part of a network of reactions for the thermal atomic layer deposition of Cu on itself. The slab was cut from the crystal at rev-vdW-DF2's lattice (a = 3.608 Å), and is 6.2 Å thick, with its lowest 50% of atoms held. In rev-vdW-DF2's tests of this slab with Cl, CO and an adatom, a finer k-mesh than the energies' moved an energy of adsorption by up to 0.02 eV (1.4%), a wider cell (where the site was the same) by 0.03 eV (2.2%), and more held layers by 0.04 eV (3.0%), where the percentages are of those energies' mean size.", "method": "Plane-wave PAW DFT in our DFT code. rev-vdW-DF2 made the structures and vibrations, from starts that learned potentials proposed, and r²SCAN+rVV10, optB88-vdW and RPBE are single points on those structures. optB88-vdW is close kin to rev-vdW-DF2, so their agreement shows little, and RPBE has no dispersion, so it binds large fragments too weakly. A star marks what is adsorbed. Each fragment is alone in its cell on a clean face, where a film that grows is crowded and rough. Energies are electronic, with no zero-point energy unless they say so. The slab is Cu64, with its lowest 32 atoms held, in a cell of 0.90 nm² by 22.5 Å, with a dipole correction. Its k-mesh is 2×2 shifted for structures and 4×4 shifted for energies, which are extrapolated from a Gaussian smearing of 0.2 eV. Each energy had a search for lower electronic states. rev-vdW-DF2's also tested for a magnet, and the other methods have spin only where it found one. Wavenumbers are with the slab held still, so by the reduced mass the stretch of a bond to one of its atoms is too low, by up to about half where that atom is much the lighter. Reactants and products are each at their lowest found, and apart, from runs that aren't among those timed here. Atoms count as bonded within 1.22 times the sum of their covalent radii plus 0.1 Å, and hollows of different stacking aren't told apart.", "search": "The learned potential PET-MAD began 18 scans and 40 guesses with the bonds half made, and refined the lowest, which it also tried at 24 other places. Another learned potential climbed from 32 copies of the lowest tops. DFT tried 3 of the lowest paths, and a lower one may exist. Moves between sites and conformers are taken to be faster than the step. One calculator jumped between all these structures, which is the likely cause of any warning on its trajectory's energy.", "known_errors": ["Against 15 barriers of small molecules on Ru, Rh, Ir and NiAl, derived from measurements (three are those of functionals that match molecular beams, one of them RPBE), the mean absolute error was 0.41 eV (46% of the mean size) in rev-vdW-DF2, 0.50 (55%) in r²SCAN+rVV10, 0.35 (39%) in optB88-vdW and 0.16 (18%) in RPBE. On average rev-vdW-DF2 put the 7 from the gas 0.56 eV (77%) too low, the 5 splittings on the surface 0.29 eV (31%) too low and the 3 recombinations 0.28 eV (22%) too high. In rev-vdW-DF2, 29 differences between them of over 0.2 eV (0.87 on average) were 58% off, and 86% had the right sign. So rev-vdW-DF2 missed our pass mark (0.2 eV and 25%, with differences under 50% off and 85% right in sign). RPBE met it. Trends between faces are barely tested. No measured case had a halogen, a precursor or a large ligand, or was on Mo or a silicide.", "A random 162 steps were searched again on PET-MAD alone, about three times as hard and from another seed. In rev-vdW-DF2 its top was over 0.1 eV lower (about 14% of a typical barrier) in 24, and that much higher in 11. Only 10 of the lower ones were converged saddles that lead to the products, and those were at most 0.5 eV lower.", "As a test of the program alone, VASP made r²SCAN+rVV10 single points on the same structures for 1099 steps of smaller fragments without spin. Its barriers differed from our DFT code's by a mean 0.004 eV (0.6% of their mean size), and by at most 0.03."], "outcome": "The top is a saddle that was converged on DFT's forces, with a negative curvature along its mode. DFT relaxations from its two sides gave the structures before and after it. Those could stop at 0.05 eV/Å, so either may be a shelf and no true minimum.", "top_above_the_reactants_eV": {"rev-vdW-DF2": 0.66, "r²SCAN+rVV10": 0.66, "optB88-vdW": 0.66, "RPBE": 0.79, "range": "0.13 eV, 19% of their mean size (0.00 eV without RPBE)"}, "reaction_energy_eV": {"rev-vdW-DF2": -0.2, "r²SCAN+rVV10": -0.41, "optB88-vdW": -0.16, "RPBE": 0.08, "range": "0.49 eV, 231% of their mean size (0.25 eV without RPBE)", "signs": "differ, but only by RPBE's"}, "rates": {"about": "By transition-state theory, at kT/h over the highest in free energy of the top and the two sides, with no tunnelling, diffusion or count of equivalent paths. Where two fragments meet, a constant is per site, and is to be multiplied by both coverages. The adsorbate's atoms vibrate harmonically on a rigid slab, with imaginary modes and those under 50 cm⁻¹ raised to that, which understates the entropy of what is loosely bound.", "°C": [200, 300, 400], "forward": {"rev-vdW-DF2_zero_point_change_to_the_top_eV": -0.06, "rev-vdW-DF2_prefactor_over_the_top_at_300_°C_per_s": "4.8e+12", "log10_rate_constant_per_s": {"rev-vdW-DF2": [6.3, 7.5, 8.3], "r²SCAN+rVV10": [6.2, 7.4, 8.2], "optB88-vdW": [6.3, 7.5, 8.3], "RPBE": [4.9, 6.3, 7.3], "range": [1.4, 1.2, 1.0], "range_without_RPBE": [0.1, 0.1, 0.1]}}, "backward": {"rev-vdW-DF2_zero_point_change_to_the_top_eV": -0.01, "rev-vdW-DF2_prefactor_over_the_top_at_300_°C_per_s": "5.1e+12", "log10_rate_constant_per_s": {"rev-vdW-DF2": [3.6, 5.2, 6.3], "r²SCAN+rVV10": [1.3, 3.3, 4.8], "optB88-vdW": [4.0, 5.6, 6.6], "RPBE": [5.2, 6.6, 7.5], "range": [3.9, 3.3, 2.7], "range_without_RPBE": [2.7, 2.3, 1.8]}}}, "in_rev-vdW-DF2": {"apart": {"cyclo[CCH(O)CHCHCH]*": "O to 2 Cu; C to 2 Cu", "cyclo[CCHCHCHCH]*": "C to 2 Cu; C to 1 Cu (×2)", "O*": "O to 3 Cu"}, "along_the_path": {"before": {"eV_against_the_top_on_the_structures_mesh": -0.63, "parting_O1–C2_Å": 1.43, "bonded": "O to 2 Cu; C to 2 Cu"}, "top": {"eV_against_the_top_on_the_structures_mesh": 0.0, "parting_O1–C2_Å": 2.0, "bonded": "O to 3 Cu; C to 2 Cu; C to 1 Cu"}, "after": {"eV_against_the_top_on_the_structures_mesh": -0.32, "parting_O1–C2_Å": 2.84, "bonded": "O to 3 Cu; C to 2 Cu; C to 1 Cu"}}, "at_the_top": {"bonds_to_the_slab_Å": {"O1–Cu(s)": [1.92, 1.94, 1.99], "C4–Cu(s)": [1.98, 2.21], "C5–Cu(s)": [2.16]}, "own_bonds_Å": {"C2–C4": 1.49, "C4–C5": 1.43, "C5–C7": 1.46, "C2–C9": 1.45, "C7–C9": 1.37}, "bader_charge_e": -1.17, "bader_charges_e": {"O1": -0.9, "C2": 0.07, "C4": -0.34, "C5": -0.14, "C7": -0.04, "C9": -0.01}, "work_function_eV": {"clean": 5.02, "with_it": 4.61}, "d_band_centre_of_the_bonded_atoms_when_clean_eV": -2.44, "largest_move_of_a_slab_atom_Å": 0.22, "wavenumbers_cm-1": "338i 76 109 155 212 255 258 349 366 544 570 708 732 770 803 875 913 978 989 1028 1083 1117 1237 1272 1330 1485 3014 3094 3115 3141", "structure_Å": "O1 0.00 0.00 1.22; C2 -0.47 -1.49 2.45; H3 0.59 -1.72 2.60; C4 -1.37 -2.39 1.67; C5 -2.67 -2.06 2.17; H6 -3.54 -2.73 2.11; C7 -2.57 -1.05 3.21; H8 -3.42 -0.65 3.77; C9 -1.25 -0.75 3.41; H10 -0.84 -0.03 4.11; Cu(s) 0.05 -1.54 -0.05; Cu(s) -1.31 0.81 0.06; Cu(s) 1.38 0.76 0.09; Cu(s) -1.19 -3.71 0.21; Cu(s) -2.58 -1.43 0.10"}}, "run_times": ["a search for a fragment's poses with the learned potential PET-MAD (74 atoms): 1,051 s on 16 vCPUs (Intel Xeon).", "a search for a step's saddles with the learned potential PET-MAD (74 atoms): 1,346 s on 16 vCPUs (AMD EPYC).", "rev-vdW-DF2 search for a saddle and its ends in our DFT code, with the learned potential PET-MAD choosing the steps (74 atoms): 985 s on 16 vCPUs (Intel Xeon).", "rev-vdW-DF2 relaxation of a slab in our DFT code (64 atoms): 33 s on 16 vCPUs (AMD EPYC).", "rev-vdW-DF2 single point on a slab in our DFT code, with a search for lower electronic states, 3 runs (64 to 74 atoms): 61 to 551 s each on 16 vCPUs (AMD EPYC, Intel Xeon).", "r²SCAN+rVV10 single point on a slab in our DFT code, with a search for lower electronic states, 2 runs (64 to 74 atoms): 156 to 201 s each on 16 vCPUs (AMD EPYC).", "optB88-vdW single point on a slab in our DFT code, with a search for lower electronic states, 2 runs (64 to 74 atoms): 51 to 95 s each on 16 vCPUs (AMD EPYC, Intel Xeon).", "RPBE single point on a slab in our DFT code, with a search for lower electronic states, 2 runs (64 to 74 atoms): 42 to 90 s each on 16 vCPUs (AMD EPYC, Intel Xeon).", "searches for saddles and their ends with a learned potential, and not DFT (74 atoms): 21 s on one shared H100.", "rev-vdW-DF2 force constants of an adsorbate by finite differences in our DFT code, 2 runs (74 atoms): 681 to 1,603 s each on 16 vCPUs (Intel Xeon)."]}